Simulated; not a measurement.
{"formula": "GaGeO3", "space_group": "P-31m", "property": "Seebeck coefficient against doping and temperature", "of": {"carriers": "holes"}, "method": {"name": "Boltzmann equation at a constant relaxation time, on HSE06's bands with spin–orbit coupling, as our own script fitted them to its levels and r²SCAN's", "program": "The DFT code and BoltzTraP2 26.3.1"}, "notes": ["BoltzTraP2 interpolated the bands from 216 k-points that symmetry leaves distinct, and misses further points near the edges by about 1 meV.", "Each mass is that of one parabolic band with as many holes and the same conductivity or Seebeck coefficient.", "The values without an axis are for grains of all orientations side by side.", "While one sign of carrier conducts, the coefficient depends on how the relaxation time changes with energy, and not on its length. The second set of values has scattering in proportion to the density of states, which in doped crystals missed measurements by more, nearly always falling short, and sometimes had the wrong sign.", "Doping only moves the Fermi level in the static crystal's bands, which is crude at 10²¹ per cm³. Phonon drag and polarons are left out, and whether the crystal can be so doped or so heated isn't calculated.", "The remaining notes are on the crystal's structure and ground state.", "The gap in r²SCAN is typically 20 to 30% too narrow, by our tests."], "caution": "Some of these results are doubtful; see the notes after them.", "structure": {"cell": {"a": 4.956, "c": 5.845}, "sites": [["Ga", "2c", "1/3", "2/3", 0], ["Ge", "2e", 0, 0, 0.2933], ["O", "6k", 0.3378, 0, 0.1868]], "relaxed_in": "r²SCAN", "starting_structure": "a calculated one from the Alexandria database"}, "values": {"net_doping_per_cm3": [1e+18, 1e+19, 1e+20, 1e+21], "seebeck_coefficient_microvolt_per_K": {"300 K": [570, 374, 192, 82], "600 K": [690, 493, 300, 138], "900 K": [750, 552, 356, 172]}, "seebeck_coefficient_with_scattering_by_density_of_states_microvolt_per_K": {"300 K": [503, 307, 127, 22], "600 K": [604, 407, 216, 81], "900 K": [679, 481, 288, 135]}, "seebeck_coefficient_by_axis_microvolt_per_K": {"a": {"300 K": [567, 370, 187, 72], "600 K": [678, 480, 287, 125], "900 K": [736, 538, 341, 159]}, "c": {"300 K": [572, 376, 194, 86], "600 K": [696, 498, 306, 142], "900 K": [756, 558, 361, 177]}}, "conductivity_over_relaxation_time_1e18_per_ohm_m_s": {"300 K": [0.033, 0.33, 3.2, 28], "600 K": [0.03, 0.3, 2.9, 26], "900 K": [0.027, 0.27, 2.6, 24]}, "conductivity_over_relaxation_time_by_axis_1e18_per_ohm_m_s": {"a": {"300 K": [0.016, 0.16, 1.6, 12], "600 K": [0.014, 0.14, 1.3, 11], "900 K": [0.012, 0.12, 1.1, 9.9]}, "c": {"300 K": [0.066, 0.66, 6.5, 60], "600 K": [0.062, 0.62, 6.1, 57], "900 K": [0.057, 0.57, 5.7, 53]}}, "fermi_level_below_the_valence_band_top_eV": {"300 K": [-0.1, -0.04, 0.03, 0.16], "600 K": [-0.27, -0.15, -0.03, 0.14], "900 K": [-0.47, -0.29, -0.11, 0.1]}, "conductivity_mass_in_electron_masses": {"300 K": [0.86, 0.86, 0.88, 0.99], "600 K": [0.95, 0.95, 0.96, 1.1], "900 K": [1.1, 1.1, 1.1, 1.2]}, "seebeck_mass_in_electron_masses": {"300 K": [1.8, 1.8, 1.9, 2.9], "600 K": [2.3, 2.3, 2.4, 2.7], "900 K": [2.4, 2.4, 2.4, 2.5]}, "highest_power_factor_over_relaxation_time_1e10_W_per_m_K2_s": {"300 K": 19, "600 K": 50, "900 K": 72}, "doping_at_that_power_factor_per_cm3": {"300 K": 1e+21, "600 K": 1e+21, "900 K": 1e+21}, "seebeck_coefficient_at_that_power_factor_microvolt_per_K": {"300 K": 82, "600 K": 138, "900 K": 172}, "with_a_coefficient_of_at_least_100_microvolt_per_K": {"highest_power_factor_over_relaxation_time_1e10_W_per_m_K2_s": {"300 K": 18}, "doping_at_that_power_factor_per_cm3": {"300 K": 6e+20}, "seebeck_coefficient_at_that_power_factor_microvolt_per_K": {"300 K": 100}}, "gap_of_these_bands_eV": 3.93}, "ground_state": {"method": "r²SCAN", "program": "dft", "energy_above_hull_meV_per_atom": 44, "magnetic_order": "none"}, "notes_on_the_results": {"notes": ["The bands are r²SCAN's, corrected by a fit to HSE06's own levels at 40 k-points. Near the edges the fit misses a point that is left out of it by about 1 meV, on average.", "The bands have a gap of 3.93 eV, against a gap of 3.00 eV in r²SCAN with spin–orbit coupling.", "Within 0.3 eV of their top, the valence bands have maxima at a point near k = (0.67, −0.33, 0.28) (2 valleys) and at A (one valley, 0.10 eV lower). Here k is in the reciprocal axes of the conventional cell. Valleys with a barrier of under 15 meV between them count as one.", "The highest power factor is sought among the dopings of 10¹⁷ to 10²¹ per cm³ that give the coefficient the carriers' own sign, and leave the Fermi level within 0.5 eV of the gap. At 300, 600 and 900 K it is still rising at one of those limits. At 300 K its coefficient is under 100 μV/K in size, so the carriers' own conduction of heat would leave a poor thermoelectric."], "on_the_method": {"known_error": "In our only tests with gaps over 1 eV in r²SCAN, on three oxides and TiCoSb, whose gaps reach 2.2 eV, it fell short of all 14 measured coefficients, typically by a third."}}, "run_times": {"this_property": ["r²SCAN+SOC single point with band energies, 3 runs (10 atoms, 81 k-points): from 10 s (bands at 41 k-points) to 18 s (bands at 158 k-points) on 16 vCPUs (AMD EPYC), summing to 41 s.", "r²SCAN+SOC single point with band energies, 2 runs (10 atoms, 81 k-points): 11 s (bands at 5 k-points) and 12 s (bands at 9 k-points) on 4 vCPUs (AMD EPYC).", "Gaussian-process model of a hybrid's correction to the bands, 3 runs: 1 to 2 s each on 4 vCPUs (Intel Xeon), summing to 5 s.", "HSE06+SOC single point with band energies, 2 runs (10 atoms, 48 k-points, light settings): 66 s (bands at 13 k-points) and 68 s (bands at 18 k-points) on 16 vCPUs (AMD EPYC).", "BoltzTraP2, band interpolation and Boltzmann transport (10 atoms, 4 bands, 216 irreducible k-points): 6 s on 4 vCPUs (Intel Xeon).", "BoltzTraP2, band interpolation and search for valleys (10 atoms, 4 bands, 216 irreducible k-points): 3 s on 4 vCPUs (Intel Xeon).", "Together these used 49 vCPU-minutes."]}}